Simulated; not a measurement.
{"formula": "Y2Ni3AgSi4", "space_group": "P-4m2", "property": "optical response and colour of a metal", "method": {"name": "r²SCAN", "program": "dft", "known_error": "In our tests on 21 metals, its reflectance near 633 nm missed the measured one by 4 percentage points in the median, but by 19 to 28 in copper, TiN and AuAl₂, and in an earlier test by 38 in VN."}, "notes": ["The spectrum is that of independent particles, without local fields or spin–orbit coupling. The free electrons' damping isn't calculated, but taken as 0.1 eV. The transitions between bands are smeared by 0.1 eV, and their lifetimes, which would smooth peaks and dips, are left out.", "A reflectance is a flat surface's at normal incidence, and the colour is that of its mirror reflection in daylight. They and ε are means over polarisations. The film is free-standing and has that mean ε, and the sunlight is AM1.5G. The sphere is far smaller than the wavelength, and a value for a range is a mean over photon energy.", "The lowest plasmon is taken as the first energy at which ε₁ rises through zero with an ε₂ under 2, or under 5 if that zero is sharp. The strongest peak of energy loss can lie far higher. Over 8 eV ε₁ often grazes zero, so the plasmon can be many eV wide, and another zero could have counted. Its energy hasn't been tested against measurement."], "structure": {"cell": {"a": 3.999, "c": 9.692}, "sites": [["Y", "2g", 0, 0.5, 0.2602], ["Ni", "1a", 0, 0, 0], ["Ni", "2g", 0, 0.5, 0.6175], ["Ag", "1b", 0.5, 0.5, 0], ["Si", "1c", 0.5, 0.5, 0.5], ["Si", "1d", 0, 0, 0.5], ["Si", "2g", 0, 0.5, 0.8518]], "relaxed_in": "r²SCAN", "starting_structure": "a guess, made by putting other elements into a known structure and scaling its cell"}, "values": {"unscreened_plasma_energy_of_free_electrons_eV": 4.97, "least_unscreened_plasma_energy_over_polarisations_eV": 4.0, "polarisation_of_plasmon_and_onset": "across c", "lowest_plasmon_eV": 17.12, "interband_onset_eV": null, "reflectance_percent": {"450 nm": 45, "550 nm": 44, "633 nm": 48, "650 nm": 49}, "permittivity_at_633_nm": {"ε1": -0.55, "ε2": 13}, "interband_ε2": {"0.5 eV": 34, "0.75 eV": 28, "1 eV": 24, "1.25 eV": 23, "1.5 eV": 17, "2 eV": 12, "3 eV": 12, "5 eV": 8.8}, "plasmonic_quality_−ε1/ε2_at_633_nm": 0.04, "colour_CIELAB": {"L*": 73, "a*": 3, "b*": 0, "C*": 3}, "sunlight_absorbed_by_an_opaque_piece_percent": 44, "daylight_through_a_10_nm_film_percent": 34, "width_of_hyperbolic_range_eV": 0.0, "absorption_of_a_small_sphere_in_water_um2_per_um3": {"400 to 700 nm": 18, "700 to 1350 nm": 7.5}, "mean_interband_ε2_from_800_to_2500_nm": 25}, "ground_state": {"method": "r²SCAN", "program": "dft", "energy_above_hull_meV_per_atom": 59, "magnetic_order": "none"}, "notes_on_the_results": {"notes": ["The free electrons' plasma energy is 4.97 eV (5.4 across c and 4.0 along c). The plasmon is given for light polarised across c, where the crystal conducts best. That polarisation's ε₁ first rises through zero at 1.69 eV, but with an ε₂ of 12 that is too damped to count as a plasmon. The lowest zero that is sharp, or has little loss, is the plasmon at 17.12 eV.", "For light polarised across c, the ε₂ of the transitions between bands is already over 1 at 0.3 eV, the lowest energy that is looked at, so no onset is given. A clear window, in which it stays under 1 just above the plasmon, is looked for only where the plasmon lies under 5 eV.", "At 633 nm, by axis, ε is 2.0 + 13i across c and −5.6 + 12i along c. Depending on the polarisation, it reflects 44% across c and 57% along c, a contrast of 13 points.", "The absorption of a small sphere of it in water has no strong, clear peak between 0.5 and 5 eV, but rises to 49 μm² per μm³ by 5 eV. The sphere's plasmon needs ε₁ near −3.5 and a small ε₂.", "From 4.39 eV to 5.69 eV, ε₁ is negative for one polarisation and positive for another, and that is the widest of several such stretches. But to count as hyperbolic it has to be larger in size than ε₂ in both, and no such range is 0.05 eV wide. Within that stretch it comes nearest at 5.12 eV, where ε is 0.86 + 9.4i across c and −0.70 + 7.8i along c."]}, "run_times": {"this_property": ["r²SCAN single point with independent-particle optics (10 atoms, 384 k-points, 192-point k-mesh for the optics, 131 bands, k·p interpolation between the k-points): 82 s on 4 vCPUs (AMD EPYC)."]}}